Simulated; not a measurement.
{"formula": "MgMnSi4O10", "space_group": "P4/ncc", "property": "electric field gradients and quadrupole couplings", "method": {"name": "r²SCAN+U (U = 1.7 eV on Mn)", "program": "dft", "known_error": "In our tests on 74 crystals, none a known magnet or with a U, 83 quadrupole couplings lay typically 10% from the measured ones, but small ones can be far off, and in four salts with nearly degenerate d orbitals Fe's Mössbauer splittings were mostly 1.6 to 3 times too large."}, "notes": ["The gradients are for atoms at rest. Vzz is the tensor's principal value of largest size. A coupling is the size of eQVzz/h, for the isotope's tabulated quadrupole moment Q (Stone, IAEA, INDC(NDS)-0833, 2021). A site's number counts its element's sites in the structure's order.", "The gradients are those of the magnetic state, whose order, uneven filling of the orbitals or slight distortion can give a site a gradient or an asymmetry that the structure's symmetry forbids. Where it makes a site's atoms differ, the largest is given. An NQR line leaves out the hyperfine field of that order, which would split it.", "The remaining notes are on the crystal's structure and ground state.", "In our tests on oxides of divalent Mn or Ni, the gap in r²SCAN with a U was mostly too narrow, by up to 1.8 eV.", "r²SCAN+U can choose the wrong magnetic order, or give one to a crystal that really has none."], "caution": "Some of these results are doubtful; see the notes after them.", "values": {"sites": {"Mg": {"Vzz_1e21_V_per_m2": 0.63, "asymmetry": 0.0, "isotope": "25Mg", "quadrupole_coupling_size_MHz": 3.03, "highest_NQR_line_MHz": 0.909}, "Mn": {"Vzz_1e21_V_per_m2": 15.6, "asymmetry": 0.0, "Vzz_axis": "along c", "isotope": "55Mn", "quadrupole_coupling_size_MHz": 124, "highest_NQR_line_MHz": 37.3}, "Si": {"Vzz_1e21_V_per_m2": -2.97, "asymmetry": 0.33}, "O1": {"Vzz_1e21_V_per_m2": 9.66, "asymmetry": 0.1, "isotope": "17O", "quadrupole_coupling_size_MHz": 5.98, "highest_NQR_line_MHz": 1.79}, "O2": {"Vzz_1e21_V_per_m2": 8.87, "asymmetry": 0.15, "isotope": "17O", "quadrupole_coupling_size_MHz": 5.49, "highest_NQR_line_MHz": 1.64}, "O3": {"Vzz_1e21_V_per_m2": -5.19, "asymmetry": 0.82, "isotope": "17O", "quadrupole_coupling_size_MHz": 3.21, "highest_NQR_line_MHz": 0.876}}}, "structure": {"origin_choice": 2, "cell": {"a": 7.298, "c": 14.723}, "sites": [["Mg", "4b", 0.75, 0.25, 0], ["Mn", "4c", 0.25, 0.25, 0.0575], ["Si", "16g", 0.0117, 0.5935, 0.1446], ["O", "8f", 0.5618, 0.4382, 0.25], ["O", "16g", 0.0051, 0.1879, 0.8749], ["O", "16g", 0.0249, 0.6642, 0.4254]], "relaxed_in": "r²SCAN+U (U = 1.7 eV on Mn)", "starting_structure": "a calculated one from the Materials Project"}, "ground_state": {"method": "r²SCAN+U", "program": "dft", "energy_above_hull_meV_per_atom": 70, "magnetic_order": "antiferromagnetic", "kind_of_order_is_decided_in_this_method": false}, "notes_on_the_results": {"notes": ["By Löwdin's projections, Mn's d orbitals hold 5.18 electrons, and dxy + dx²−y² − (dxz + dyz)/2 − dz² is +0.11, with z along the axis of Vzz. These counts move charge from anions to cations, so they compare only between sites with like neighbours, and to about 0.03 electron. A positive imbalance makes Vzz more positive, but uneven p orbitals, which aren't counted, often outweigh it.", "Where the asymmetry is near 1, Vzz's sign and axis say little.", "The remaining notes are on the crystal's structure and ground state.", "The magnetic order is undecided, since the lowest states are too close to rank with confidence.", "The gap depends on the order: in r²SCAN+U and on the same k-points, another state, with a net moment of 2.5 μB per formula unit, has a gap that is 0.07 eV narrower."]}, "run_times": {"this_property": ["r²SCAN+U single point with electric field gradients (64 atoms, 75 k-points, spin-polarised): 2.3 min on 16 vCPUs (Intel Xeon).", "r²SCAN+U single point (64 atoms, 75 k-points, spin-polarised): 74 s on 16 vCPUs (AMD EPYC).", "Together these used 57 vCPU-minutes."]}}